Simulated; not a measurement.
{"formula": "Cr", "space_group": "Pm-3n", "property": "plasma frequency and Fermi velocity", "method": {"name": "r²SCAN", "program": "The DFT code and BoltzTraP2 26.3.1", "known_error": "In our tests on 28 metals, its plasma frequencies missed the measured ones by 13% in the median and were mostly too high, most of all in the magnets Fe and FeSn, at 1.7 and 2.6 times the measured."}, "notes": ["BoltzTraP2 interpolated the bands from 231 irreducible k-points. The sums over the Fermi surface are at 300 K, without spin–orbit coupling. The plasma frequency is Drude's, unscreened. All electrons are taken to have one mean free path λ, which isn't calculated. Correlations that make electrons heavier are left out.", "The remaining notes are on the crystal's structure and ground state.", "A real form can lie above another if it is made at high pressure or temperature. DFT can also misrank two forms, as r²SCAN puts rutile above anatase, and hcp Co above bcc."], "caution": "The crystal's structure or ground state is in some doubt; see the notes after the results.", "values": {"plasma_frequency_eV": 3.68, "rms_fermi_velocity_1e5_m_per_s": 3.7, "resistivity_times_mean_free_path_1e-16_ohm_m2": 14.1}, "structure": {"cell": {"a": 4.509}, "sites": [["Cr", "2a", 0, 0, 0], ["Cr", "6c", 0.25, 0, 0.5]], "relaxed_in": "r²SCAN", "starting_structure": "a calculated one from the Materials Project"}, "ground_state": {"method": "r²SCAN", "program": "dft", "energy_above_hull_meV_per_atom": 355, "magnetic_order": "none"}, "notes_on_the_results": {"notes": ["The remaining notes are on the crystal's structure and ground state.", "Another structure of this formula, a measured one (COD 5000220) in space group Im-3m, lies 355 meV per atom below the crystal."]}, "run_times": {"this_property": ["r²SCAN single point with band energies, 3 runs (8 atoms, 500 k-points): from 6 s (bands at 44 k-points) to 14 s (bands at 231 k-points) on 4 vCPUs (AMD EPYC), summing to 28 s.", "r²SCAN single point with band energies, 2 runs (8 atoms, 500 k-points, bands at 320 k-points): 6 to 7 s each on 16 vCPUs (AMD EPYC).", "BoltzTraP2, band interpolation and Boltzmann transport, 3 runs (8 atoms): from 5 s (7 bands, 44 irreducible k-points) to 5 s (7 bands, 231 irreducible k-points) on 4 vCPUs (Intel Xeon), summing to 15 s.", "Together these used 6.3 vCPU-minutes."]}}